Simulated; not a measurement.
{"formula": "IrSb3", "space_group": "Im-3", "property": "relaxed structure and ground state", "method": {"name": "HSEsol", "program": "dft", "in_general": "The crystal is relaxed with density functional theory in a plane-wave PAW code, using HSEsol, a hybrid of PBEsol with a quarter of exact exchange at short range, with spin. DFT starts from a learned potential's guess (PET-MAD or PET-OMat) where that lies near the starting structure, and from the starting structure too where the guess goes far. A few collinear magnetic orders are tried wherever a moment survives, and the relaxation keeps the starting symmetry unless such an order lowers it. All this is at 0 K, for perfectly ordered crystals, without zero-point energy, spin–orbit coupling, a Hubbard U or long-range dispersion forces. Here r²SCAN relaxes each crystal first and searches its magnetic orders. HSEsol then relaxes it again on a coarser k-mesh, and its energy is corrected to the usual mesh by the change that r²SCAN shows between the two. In HSE06, where we tested it, that leaves an error of about 2 meV per atom in an insulator, and up to 20 in a metal. Where both functionals give a crystal no moments and a gap of over 0.15 eV, and r²SCAN shows that the coarser mesh displaces its structure, that is corrected in the same way.", "caveats": ["HSEsol keeps HSE06's screening length, which HSE06's authors chose partly by its agreement with 13 solids' measured band gaps, and this crystal may have been among them."]}, "structure": {"cell": {"a": 9.205}, "sites": [["Ir", "8c", 0.25, 0.25, 0.25], ["Sb", "24g", 0, 0.1533, 0.3404]], "relaxed_in": "HSEsol", "starting_structure": "a measured one from the Crystallography Open Database", "before_relaxation": {"space_group": "Im-3", "cell": {"a": 9.249}, "sites": [["Ir", "8c", 0.25, 0.25, 0.25], ["Sb", "24g", 0, 0.157, 0.343]]}}, "values": {"volume_Å3_per_atom": 24.38, "density_g_per_cm3": 9.49, "formation_energy_eV_per_atom": -0.505, "band_gap_eV": 0.82, "least_direct_gap_eV": 0.82, "magnetic_order": "none"}, "measured": ["Measured at an unlisted temperature: a = 9.249 Å (Kjekshus and Pedersen, Acta Crystallographica 14, 1065, 1961; COD 2310426). The relaxed volume is 1.4% smaller. In the measured cell, the relaxed fractional coordinates put every atom within 0.05 Å of its measured place."], "notes_on_the_results": {"notes": ["Relaxed IrSb₃: space group Im-3, 16 atoms in the primitive cell, 24.38 Å³ per atom, 9.49 g/cm³", "Neighbours: Ir has 6 Sb at 2.60 Å [octahedron, angles 85 to 95°]. Sb has 2 Ir at 2.60 Å and 2 Sb at 2.82 and 2.94 Å.", "Formation energy: −0.505 eV per atom, from fcc Ir (space group Fm-3m) and rhombohedral Sb (space group R-3m).", "Magnetism: no moments. No lower state with moments came from a search in r²SCAN, or from a start with high spins in HSEsol.", "r²SCAN had relaxed the crystal to 25.35 Å³ per atom.", "Band gap (HSEsol): 0.82 eV, direct, at Γ. On this structure r²SCAN's gap is 0.51 eV, and direct."]}, "run_times": {"this_calculation": ["r²SCAN single point, 7 runs (16 atoms): from 5 s (3×3×3 k-mesh, light settings) to 13 s (128 k-points) on 4 vCPUs, summing to 65 s.", "r²SCAN relaxation (16 atoms, 4×4×4 k-mesh, 5 steps): 4 s on 16 vCPUs (AMD EPYC).", "HSEsol single point, 3 runs (16 atoms, 3×3×3 k-mesh): from 59 s to 2.6 min (spin-polarised) on 16 vCPUs, summing to 5.5 min.", "HSEsol relaxation (16 atoms, 3×3×3 k-mesh, 5 steps): 2.6 min on 16 vCPUs (AMD EPYC).", "r²SCAN single point with band energies, 2 runs (16 atoms, 4×4×4 k-mesh): 19 s (bands at 12 k-points) and 20 s (bands at 23 k-points) on 4 vCPUs (Intel Xeon).", "HSEsol single point with band energies (16 atoms, 32 k-points, bands at 1 k-point): 67 s on 16 vCPUs (Intel Xeon).", "Together these used 2.6 vCPU-hours."]}}